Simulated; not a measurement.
{"material": "amorphous Si₈₂Al₁₀P₈ oxide", "family": "silicate glasses and oxynitrides", "design": {"base": "Si", "second": "Al", "second_percent": 10, "third": "P", "third_percent": 8, "fourth": null, "fourth_percent": 0, "nitrogen": 0}, "nominal_atomic_percent": {"Al": 3.34, "O": 66.56, "P": 2.68, "Si": 27.42}, "method": "One cell of this glass, which learned potentials quenched from the melt and DFT then relaxed. One cell's values scatter about the glass's. Springs kept the hot anions from pairing. So fast a quench leaves more disorder than a real glass has, and the composition may really crystallise or unmix. VASP then calculated the cells in r²SCAN+rVV10 at one k-point, without spin. A cell counts as relaxed if no force is over 0.15 eV/Å. A learned potential proposes how the ions follow a strain or a field, and directions in which it slides are pinned. That can leave one cell's modulus a fifth too high. The moduli are Voigt's averages, an upper bound. Neighbours are counted within 1.32 times the cation's usual distance to its three nearest anions, and their means are over the cations. The mean bond length averages each kind of bond's median. The formation energy is from the elements' crystals and molecules, whose runs had their own cutoff and k-meshes, with no correction. The electrons' responses are plain r²SCAN's. The spectrum is of independent electrons on a finer mesh, with the empty bands raised by HSE06's shift. Tauc's line is fitted where α is 30,000 to 200,000 per cm, and no gap is given where it ends well below the cells' lowest transitions. The index is at 633 nm, from ε∞ in a finite field, with that spectrum's dispersion.", "check_against_measurements": {"summary": "Against measurements on dense films and bulk glasses of oxides and oxynitrides, this method's mean error, and its root-mean-square error in a change, were: density 1% low and 5% (45 cases); Young's modulus 18% low and 21% (29 cases); index 1% high and 3% (34 cases); dielectric constant κ 3% low and 37% (76 cases); Tauc gap 13% low and 23% (31 cases, and 1 with no value). Over amorphous materials of all sorts, they were 1% high and 2% for 50 bond lengths, and 1% high and 13% for 53 coordination numbers. No formation energy or thermal conductivity was compared.", "properties": {"density": {"bar": "met", "least_change_taken_as_resolved": "12%"}, "Young's modulus": {"bar": "missed, with an error in a change of 21% (23% among films), against a bar of 11% and 64% for predicting no change", "least_change_taken_as_resolved": "26%"}, "refractive index": {"bar": "missed, with an error in a change of 4.1% among films, against a bar of 3.5% and 19% for predicting no change", "least_change_taken_as_resolved": "7%"}, "dielectric constant κ": {"bar": "missed, with an error in a change of 37% (45% among films), against a bar of 15% and 90% for predicting no change", "least_change_taken_as_resolved": "45%"}, "Tauc gap": {"bar": "missed, with an error in a change of 23%, against a bar of 9% and 39% for predicting no change", "least_change_taken_as_resolved": "26%"}, "mean bond length": {"bar": "missed, with an error in a change of 2.7% among films, against a bar of 2% and 22% for predicting no change", "least_change_taken_as_resolved": "4%"}, "mean coordination number": {"bar": "missed, with an error in a change of 13% (15% among films), against a bar of 10% and 69% for predicting no change", "least_change_taken_as_resolved": "17%"}}}, "atoms_in_the_cell": {"Al": 3, "O": 66, "P": 3, "Si": 27}, "density_g_per_cm3": 2.308, "youngs_modulus_gpa": 74.235, "mean_coordination": 4.0, "mean_bond_length_angstrom": 1.624, "formation_energy_ev_per_atom": -2.924, "static_dielectric_constant": 4.028, "refractive_index": 1.481, "tauc_gap_ev": 7.62, "bulk_modulus_gpa": 40.813, "shear_modulus_gpa": 31.013, "electronic_dielectric_constant": 2.17, "hse06_gap_between_levels_at_gamma_ev": 6.548, "failures": [], "structure_from_the_learned_potential": {"cubic_cell_side_angstrom": 11.274, "positions_angstrom": {"Al": [[3.851, 10.203, 5.079], [0.701, 6.293, 10.304], [8.099, 4.177, 9.625]], "O": [[9.175, 8.347, 9.668], [9.073, 3.077, 6.653], [4.585, 8.032, 9.204], [2.84, 9.583, 6.324], [7.758, 0.643, 0.837], [2.627, 4.276, 6.843], [2.914, 10.663, 3.728], [5.817, 10.308, 2.454], [6.981, 8.639, 8.411], [5.902, 6.287, 4.385], [5.807, 7.04, 6.838], [7.839, 10.686, 9.82], [9.53, 3.22, 9.343], [1.391, 0.253, 1.733], [4.714, 3.639, 9.501], [6.263, 1.508, 10.019], [7.226, 8.089, 2.697], [6.707, 2.202, 5.965], [10.152, 6.246, 4.491], [10.337, 7.569, 6.739], [2.046, 1.986, 8.121], [3.649, 6.544, 3.023], [9.366, 0.121, 5.61], [1.251, 6.483, 6.435], [4.045, 8.994, 1.165], [3.585, 6.598, 5.628], [2.141, 7.231, 10.448], [0.15, 3.546, 7.442], [8.023, 7.294, 5.615], [10.737, 4.903, 2.065], [2.798, 1.982, 3.123], [2.14, 10.724, 8.649], [9.159, 11.188, 3.059], [4.937, 8.658, 4.313], [0.398, 2.62, 1.211], [8.146, 7.176, 0.366], [4.264, 2.633, 5.223], [9.727, 8.983, 4.599], [3.164, 6.231, 8.292], [10.324, 0.409, 0.688], [4.992, 0.115, 5.565], [3.98, 0.295, 1.475], [6.851, 4.357, 10.867], [5.672, 10.534, 11.264], [0.111, 6.323, 8.63], [1.07, 8.479, 7.942], [7.323, 9.971, 4.531], [10.58, 7.034, 11.094], [7.231, 4.801, 5.972], [4.873, 1.68, 7.687], [1.078, 6.542, 3.209], [9.832, 7.404, 2.337], [0.352, 10.565, 6.664], [2.075, 4.712, 1.639], [1.118, 1.045, 10.467], [3.695, 1.226, 9.935], [1.663, 2.352, 5.513], [8.834, 9.532, 1.143], [2.588, 4.412, 4.126], [9.234, 10.007, 7.747], [6.231, 6.023, 9.069], [4.353, 5.84, 10.719], [10.319, 1.161, 7.902], [7.12, 3.608, 8.269], [8.855, 5.836, 9.65], [0.585, 4.673, 10.842]], "P": [[4.78, 10.25, 1.233], [9.194, 7.03, 10.483], [0.365, 7.208, 7.457]], "Si": [[2.237, 0.926, 9.315], [10.065, 2.778, 7.906], [6.766, 6.295, 5.764], [5.551, 4.909, 10.103], [0.505, 1.102, 0.683], [6.883, 0.264, 10.802], [2.754, 5.866, 6.802], [2.743, 0.461, 2.575], [4.926, 2.06, 9.255], [0.616, 4.204, 1.081], [3.534, 6.887, 9.767], [10.771, 6.241, 2.978], [9.038, 11.117, 1.444], [1.67, 9.916, 7.345], [4.46, 6.981, 4.334], [6.357, 9.207, 3.503], [1.597, 3.027, 6.998], [5.887, 7.451, 8.41], [9.562, 7.52, 5.284], [8.901, 10.401, 4.446], [5.199, 1.616, 6.099], [2.358, 5.546, 2.981], [10.146, 11.129, 7.002], [8.263, 9.458, 8.894], [7.496, 3.393, 6.738], [8.52, 8.063, 1.699], [2.841, 2.842, 4.487]]}}, "structure_relaxed_by_dft": {"cubic_cell_side_angstrom": 11.267, "positions_angstrom": {"Al": [[3.854, 10.187, 5.079], [0.687, 6.282, 10.298], [8.088, 4.181, 9.618]], "O": [[9.169, 8.335, 9.657], [9.079, 3.096, 6.658], [4.569, 8.04, 9.212], [2.844, 9.579, 6.33], [7.753, 0.653, 0.837], [2.643, 4.265, 6.85], [2.928, 10.636, 3.717], [5.818, 10.303, 2.448], [6.973, 8.64, 8.41], [5.895, 6.287, 4.385], [5.786, 7.052, 6.835], [7.85, 10.682, 9.814], [9.52, 3.226, 9.349], [1.394, 0.247, 1.723], [4.703, 3.64, 9.49], [6.265, 1.509, 10.004], [7.22, 8.085, 2.703], [6.717, 2.198, 5.96], [10.134, 6.242, 4.487], [10.333, 7.56, 6.735], [2.052, 1.951, 8.091], [3.648, 6.549, 3.013], [9.367, 0.135, 5.607], [1.246, 6.465, 6.435], [4.079, 8.968, 1.148], [3.579, 6.589, 5.62], [2.118, 7.23, 10.445], [0.164, 3.545, 7.454], [8.011, 7.298, 5.626], [10.735, 4.899, 2.067], [2.808, 1.968, 3.117], [2.137, 10.694, 8.669], [9.153, 11.178, 3.053], [4.935, 8.659, 4.314], [0.395, 2.611, 1.222], [8.125, 7.178, 0.355], [4.265, 2.626, 5.222], [9.72, 8.981, 4.599], [3.159, 6.239, 8.291], [10.32, 0.395, 0.679], [4.999, 0.107, 5.56], [3.978, 0.271, 1.461], [6.841, 4.358, 10.857], [5.684, 10.527, 11.257], [0.099, 6.322, 8.629], [1.067, 8.464, 7.93], [7.32, 9.973, 4.538], [10.556, 7.011, 11.087], [7.214, 4.808, 5.986], [4.878, 1.679, 7.676], [1.078, 6.543, 3.215], [9.825, 7.399, 2.325], [0.361, 10.568, 6.667], [2.073, 4.713, 1.634], [1.115, 1.06, 10.456], [3.696, 1.223, 9.925], [1.66, 2.358, 5.5], [8.811, 9.526, 1.134], [2.599, 4.41, 4.116], [9.234, 9.997, 7.733], [6.21, 6.028, 9.062], [4.338, 5.839, 10.72], [10.307, 1.165, 7.908], [7.113, 3.601, 8.266], [8.827, 5.841, 9.635], [0.581, 4.66, 10.829]], "P": [[4.794, 10.233, 1.225], [9.176, 7.024, 10.473], [0.362, 7.195, 7.453]], "Si": [[2.238, 0.916, 9.31], [10.066, 2.784, 7.914], [6.752, 6.302, 5.768], [5.536, 4.912, 10.098], [0.504, 1.098, 0.68], [6.888, 0.268, 10.789], [2.757, 5.858, 6.802], [2.747, 0.446, 2.567], [4.925, 2.06, 9.243], [0.615, 4.195, 1.08], [3.518, 6.893, 9.774], [10.762, 6.24, 2.978], [9.03, 11.109, 1.439], [1.67, 9.903, 7.351], [4.455, 6.983, 4.328], [6.355, 9.208, 3.507], [1.604, 3.02, 6.992], [5.867, 7.462, 8.409], [9.55, 7.518, 5.286], [8.9, 10.402, 4.447], [5.208, 1.611, 6.088], [2.359, 5.549, 2.976], [10.144, 11.128, 7.0], [8.265, 9.452, 8.883], [7.496, 3.396, 6.732], [8.508, 8.055, 1.698], [2.846, 2.839, 4.473]]}}, "run_times": ["melt and quench on the learned potential PET-MAD-S 1.6 (with VASP's single points, to correct its pressure), 6 runs (99 to 101 atoms): 7,582 to 8,027 s each on 4 vCPUs (AMD EPYC).", "r²SCAN+rVV10 relaxation in VASP, 6 runs (99 to 101 atoms): 209 to 518 s each on 16 vCPUs (AMD EPYC, Intel Xeon).", "r²SCAN response to a field in VASP, 4 runs (99 to 101 atoms): 1,546 to 1,882 s each on 16 vCPUs (AMD EPYC).", "r²SCAN+rVV10 force constants in VASP, 4 runs (99 to 101 atoms): 527 to 817 s each on 16 vCPUs (AMD EPYC).", "r²SCAN+rVV10 elastic constants in VASP, 6 runs (99 to 101 atoms): 766 to 1,315 s each on 16 vCPUs (AMD EPYC, Intel Xeon).", "HSE06 levels in VASP, 4 runs (99 to 101 atoms): 120 to 221 s each on 16 vCPUs (AMD EPYC, Intel Xeon).", "r²SCAN optical spectrum in VASP, 4 runs (99 to 101 atoms): 408 to 676 s each on 16 vCPUs (AMD EPYC, Intel Xeon).", "r²SCAN response to a field in VASP (again, by damped steps, as the Born charges had missed their sum rule), 2 runs (99 to 101 atoms): 2,178 to 2,382 s each on 16 vCPUs (AMD EPYC)."]}